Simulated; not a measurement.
{"formula": "HfZn2", "space_group": "Fd-3m", "property": "relaxed structure and ground state", "method": {"name": "r²SCAN", "program": "dft", "spin_orbit_shift_from": {"band gap": "r²SCAN+SOC", "formation energy": "r²SCAN+SOC"}, "in_general": "The crystal is relaxed with density functional theory in a plane-wave PAW code, using r²SCAN, a meta-GGA functional, with spin. DFT starts from a learned potential's guess (PET-MAD or PET-OMat) where that lies near the starting structure, and from the starting structure too where the guess goes far. A few collinear magnetic orders are tried wherever a moment survives, and the relaxation keeps the starting symmetry unless such an order lowers it. All this is at 0 K, for perfectly ordered crystals, without zero-point energy, spin–orbit coupling, a Hubbard U or long-range dispersion forces.", "caveats": ["In tests, the formation energies of hafnium's oxides and nitrides differed by up to 0.07 eV per atom between programs that used the same functional."]}, "values": {"volume_Å3_per_atom": 16.12, "density_g_per_cm3": 10.62, "formation_energy_eV_per_atom": -0.288, "cohesive_energy_eV_per_atom": 3.39, "band_gap_eV": 0.0, "formation_energy_with_spin_orbit_eV_per_atom": -0.286, "band_gap_with_spin_orbit_eV": 0.0, "magnetic_order": "ferromagnetic", "net_spin_moment_μB_per_formula_unit": 1.03, "largest_atomic_spin_moment_μB": 0.61}, "structure": {"origin_choice": 2, "cell": {"a": 7.287}, "sites": [["Hf", "8a", 0.125, 0.125, 0.125], ["Zn", "16d", 0.5, 0.5, 0.5]], "relaxed_in": "r²SCAN", "starting_structure": "a measured one from the Crystallography Open Database", "before_relaxation": {"space_group": "Fd-3m", "origin_choice": 2, "cell": {"a": 7.32}, "sites": [["Hf", "8a", 0.125, 0.125, 0.125], ["Zn", "16d", 0.5, 0.5, 0.5]]}}, "measured": ["Measured at an unlisted temperature: a = 7.320 Å (Zeitschrift für Naturforschung B 36, 1547, 1981; COD 7221109). The relaxed volume is 1.4% smaller."], "notes_on_the_results": {"notes": ["Relaxed HfZn₂: space group Fd-3m, 6 atoms in the primitive cell, 16.12 Å³ per atom, 10.62 g/cm³", "Neighbours: Hf has 12 Zn at 3.02 Å and 4 Hf at 3.16 Å. Zn has 6 Zn at 2.58 Å and 6 Hf at 3.02 Å [icosahedron].", "Formation energy: −0.288 eV per atom, from hcp Hf (space group P6_3/mmc) and hcp Zn (space group P6_3/mmc).", "Magnetism: ferromagnetic, with a net moment of 1.03 μB per formula unit (μ₀M = 0.249 T). The moments within atomic spheres, whose radii are about 0.4 of each atom's shortest bond and so grow with it, are Hf 0.61 μB.", "This is the lowest state found from seven collinear starts. On the structure relaxed from parallel spins, rougher runs with fewer k-points give the states these energies in meV per Hf, by the share of Hf–Hf pairs that are opposed: parallel, 0; 1/4 at 3.16 Å and 7/12 at 6.04 Å (0.4 μB on Hf), +37; 1/4 at 3.16 Å and 3/4 at 6.04 Å (0.4 μB on Hf), +44; half at 3.16 Å and half at 6.04 Å (0.3 μB on Hf), +62. With each relaxed and with the full k-points, the best other state of short period lies 40 meV per Hf higher. An order that turns over less often, as with two layers up and two down, or unevenly, as with one spin in four, lies closer to parallel spins, at +36 meV per Hf with the full k-points, but isn't counted as the best other state. The list leaves out further states, from +76 up.", "Band gap (r²SCAN): none, so it is a metal. The density of states at the Fermi level, averaged over about 0.1 eV, is 0.45 per eV per atom. Its spin polarisation is 5%, in favour of the minority spin.", "In r²SCAN it is a metal with spin–orbit coupling and without it. The coupling hardly changes the density of states at the Fermi level.", "Spin moments in μB with the coupling (and without it, on the same k-mesh), started from the ground state's own along c: Hf 0.61 (0.62), net 1.04 (1.05) per formula unit. Orbital moments aren't counted.", "In r²SCAN the coupling raises the formation energy by 0.002 eV per atom, to −0.286."]}, "run_times": {"this_calculation": ["r²SCAN single point, 10 runs: from 7 s (6 atoms, 7×7×7 k-mesh, light settings) to 59 s (12 atoms, 256 k-points, spin-polarised, light settings) on 4 vCPUs (Intel Xeon), summing to 4.8 min.", "r²SCAN single point, 3 runs (spin-polarised): from 19 s (24 atoms, 108 k-points, light settings) to 58 s (24 atoms, 240 k-points) on 16 vCPUs (AMD EPYC), summing to 1.8 min.", "r²SCAN relaxation (6 atoms, 432 k-points, spin-polarised, 4 steps): 55 s on 4 vCPUs (Intel Xeon).", "r²SCAN relaxation, 2 runs (spin-polarised): 42 s (12 atoms, 196 k-points, 7 steps) and 2.8 min (24 atoms, 108 k-points, 6 steps) on 16 vCPUs (AMD EPYC).", "r²SCAN single point with band energies (6 atoms, 1,024 k-points, bands at 96 k-points, spin-polarised): 53 s on 4 vCPUs (Intel Xeon).", "r²SCAN single point with density of states (6 atoms, 6×6×6 k-mesh, 12×12×12 k-mesh for the density of states, spin-polarised): 10 s on 4 vCPUs (AMD EPYC).", "r²SCAN+SOC single point with density of states (6 atoms, 6×6×6 k-mesh, 12×12×12 k-mesh for the density of states): 35 s on 16 vCPUs (AMD EPYC).", "Together these used 2.0 vCPU-hours."]}}